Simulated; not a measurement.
{"formula": "CsPbI3", "space_group": "Pnma", "property": "an insulator's quasiparticle gap, as photoemission measures it", "method": {"name": "G₀W₀, starting from the crystal as relaxed in r²SCAN+rVV10", "program": "dft", "settings": {"start": "HSE06"}, "as_run": ["G₀W₀ from HSE06, by the DFT code, on the structure that r²SCAN+rVV10 relaxed in the DFT code, with the screening's full dependence on frequency and without spin–orbit coupling or phonons."], "by_quantity": ["band gap, least direct gap: G₀W₀ from HSE06"], "in_general": "One step of many-body perturbation theory corrects a starting functional's band edges for screened exchange and correlation. Excitons, phonons and spin–orbit coupling, which usually lower absorption edges, are left out. Started from r²SCAN it averaged 0.1 eV above 24 simple solids' measured gaps, and started from HSE06 0.3, scattering by 0.2. From r²SCAN, shallow filled d levels left gaps too narrow, by 1.4 eV in CuCl and 0.5 in ZnO, probably partly because our basis is incomplete. The DFT code calculates the quasiparticle levels. Our own scripts extrapolate them in plane waves and k-points, interpolate the corrections onto the crystal's denser bands, and for heavy atoms may estimate spin–orbit coupling from its effect in r²SCAN.", "caveats": ["Two forms have this group. This is the black perovskite, and the yellow form is calculated apart."]}, "notes": ["G₀W₀ from HSE06, by the DFT code, on the structure that r²SCAN+rVV10 relaxed in the DFT code, with the screening's full dependence on frequency and without spin–orbit coupling or phonons."], "structure": {"cell": {"a": 9.057, "b": 12.462, "c": 8.275}, "sites": [["Cs", "4c", 0.09, 0.25, 0.4608], ["Pb", "4a", 0, 0, 0], ["I", "4c", 0.4975, 0.25, 0.5826], ["I", "8d", 0.1898, 0.5392, 0.6788]], "relaxed_in": "r²SCAN+rVV10", "starting_structure": "a measured one from the Crystallography Open Database"}, "values": {"band_gap_by_G₀W₀_from_HSE06_in_eV": 3.1, "least_direct_gap_by_G₀W₀_from_HSE06_in_eV": 3.1, "excess_of_the_least_direct_gap_over_the_band_gap_by_G₀W₀_from_HSE06_in_eV": 0}, "notes_on_the_results": {"notes": ["Band gap by G₀W₀: 3.10 eV, direct, at Γ.", "In HSE06, G₀W₀'s two edge states lie 2.31 eV apart. With bare exact exchange in place of HSE06's exchange and correlation they would lie 6.7 eV apart, so screening takes back 3.6 eV. The quasiparticles' weights Z are 0.80 at the top and 0.81 at the bottom.", "Convergence: 8 k-points, with the screening and the empty bands cut off at 100 eV, give an unconverged 2.93 eV. Extrapolating the mesh, from 4 and 8 points, changes that by +0.01 eV. Extrapolating the basis, by runs with harder PAW files and cutoffs of up to 260 eV on a coarser mesh, from r²SCAN, and by a remainder that is fitted to higher cutoffs in small cells, changes it by +0.16 eV. The numerical error is about ±0.06 eV, mostly from the basis.", "Spin–orbit coupling narrows r²SCAN's gap by 1.08 eV."], "on_the_method": {"caveats": ["The numerical error is about ±0.06 eV, mostly from the basis."], "uncertainty_of_the_calculation": {"band gap": "0.06 eV"}}}, "run_times": {"this_calculation": ["G₀W₀@HSE06 quasiparticle energies with their ground state (20 atoms, 4 k-points, 2,269 bands, 100 eV screening cutoff): 2.3 min on 16 vCPUs (AMD EPYC).", "G₀W₀@HSE06 quasiparticle energies with their ground state (20 atoms, 8 k-points, 2,269 bands, 100 eV screening cutoff): 2.8 min on 60 vCPUs (Intel Xeon).", "G₀W₀@r²SCAN quasiparticle energies with their ground state (20 atoms, 1 k-point, 2,269 bands, 100 eV screening cutoff): 80 s on 4 vCPUs (Intel Xeon).", "G₀W₀@r²SCAN quasiparticle energies with their ground state (20 atoms, 1 k-point, 2,446 bands, 105 eV screening cutoff): 53 s on 16 vCPUs (AMD EPYC).", "G₀W₀@r²SCAN quasiparticle energies with their ground state, 2 runs (20 atoms, 1 k-point): 3.9 min (4,659 bands, 165 eV screening cutoff) and 6.3 min (9,055 bands, 260 eV screening cutoff) on 60 vCPUs (AMD EPYC).", "r²SCAN+rVV10 single point with band energies (20 atoms, 18 k-points, bands at 1 k-point): 32 s on 4 vCPUs (Intel Xeon).", "r²SCAN single point (20 atoms, 18 k-points): 33 s on 4 vCPUs (Intel Xeon).", "r²SCAN single point (20 atoms, 54 k-points): 19 s on 16 vCPUs (AMD EPYC).", "r²SCAN single point with band energies (20 atoms, 18 k-points, bands at 47 k-points): 37 s on 16 vCPUs (AMD EPYC).", "r²SCAN single point with band energies (20 atoms, 18 k-points, bands at 4 k-points): 46 s on 4 vCPUs (Intel Xeon).", "r²SCAN+SOC single point with band energies (20 atoms, 18 k-points, with a search for the band edges over many further k-points): 52 s on 16 vCPUs (AMD EPYC).", "Together these used 15 vCPU-hours."]}}